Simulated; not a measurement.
{"formula": "PrP3O9", "space_group": "C222_1", "property": "second-order optical susceptibility", "method": {"name": "r²SCAN perturbation theory to third order, for the electrons at low frequency with the ions held", "program": "Our DFT code, with our own scripts for the figures over directions", "known_error": "In our tests on 17 crystals with gaps over 1.5 eV in r²SCAN, a main entry was typically 15% from the one measured with infrared light and at worst 3 times it, in NaNO₂, and small entries were far rougher."}, "notes": ["The response has local fields but no excitons, and keeps r²SCAN's own gap, which is about 6.3 eV on its k-mesh, though a mesh can miss the band edges.", "d is half of χ⁽²⁾, in Voigt's notation with x, y and z along a, b and c. Symmetry, and Kleinman's at low frequency, gives the entries that aren't listed, and all change sign in the inverted crystal.", "A powder's d is Kurtz and Perry's root mean square over orientations, which ignores phase matching. The largest d is a size, without its sign.", "Miller's ratio is the powder's d over the cube of the mean linear susceptibility.", "The tests that give the known error had no compound of Pr.", "The remaining notes are on the crystal's structure and ground state.", "Pr is calculated as trivalent, with its 4f electrons held in the core, so their moment and levels are left out. Its PAW file is pslibrary's, regenerated with an added f projector that was set by agreement with VASP.", "Pr's filled 4f level can really lie above the anions' bands, and narrow the gap greatly.", "The gap in r²SCAN is usually too narrow, unless a real 4f level lies inside it."], "caution": "The crystal's structure or ground state is in some doubt; see the notes after the results.", "structure": {"cell": {"a": 8.601, "b": 11.269, "c": 7.361}, "sites": [["Pr", "4a", 0.1241, 0, 0], ["P", "4a", 0.7482, 0, 0], ["P", "8c", 0.009, 0.3259, 0.5475], ["O", "4b", 0, 0.6233, 0.25], ["O", "8c", 0.0213, 0.1968, 0.9583], ["O", "8c", 0.1387, 0.3914, 0.0421], ["O", "8c", 0.1527, 0.3731, 0.4631], ["O", "8c", 0.1539, 0.0196, 0.3333]], "relaxed_in": "r²SCAN", "starting_structure": "a measured one from the Crystallography Open Database"}, "values": {"powder_d_pm_per_V": 0.34, "largest_d_with_pump_and_harmonic_polarised_alike_pm_per_V": 0.46, "light_polarised_for_that_d": "at θ = 55° from z and φ = 45° from x", "d_pm_per_V": {"d14": 0.4}, "refractive_indices_for_light_polarised": {"along a": 1.65, "along b": 1.635, "along c": 1.596}, "miller_ratio_pm_per_V": 0.076}, "ground_state": {"method": "r²SCAN", "program": "our DFT code", "energy_above_hull_meV_per_atom": 0, "magnetic_order_without_4f_moments": "none"}, "notes_on_the_results": {"notes": ["The remaining notes are on the crystal's structure and ground state.", "Learned potentials relaxed some other structures of this formula and put them higher, and DFT didn't calculate them, so one may still be lower."]}, "run_times": {"this_property": ["Our DFT code, r²SCAN DFPT Raman tensors and χ⁽²⁾ with their ground state (26 atoms, 3×3×3 k-mesh, 4×4×4 k-mesh for the field's response in a reduced basis): 11 min on 16 vCPUs (AMD EPYC)."]}}